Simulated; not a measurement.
{"formula": "Cs4ThMo4O16", "space_group": "P2/c", "property": "electric field gradients and quadrupole couplings", "method": {"name": "r²SCAN", "program": "dft", "known_error": "In our tests on 74 crystals, 83 quadrupole couplings of various elements lay typically 10% from the measured ones, and within 25% four times in five, though small ones can be far off."}, "notes": ["The gradients are for atoms at rest. Vzz is the tensor's principal value of largest size. A coupling is the size of eQVzz/h, for the isotope's tabulated quadrupole moment Q (Stone, IAEA, INDC(NDS)-0833, 2021). A site's number counts its element's sites in the structure's order.", "Spin–orbit coupling is left out, which can move the gradients at and beside Th. In our tests it moved some heavy elements' by next to nothing, and Bi's in Bi₂Se₃ by over half.", "We haven't compared a gradient at Th with measurement, so the known error doesn't cover it.", "The remaining notes are on the crystal's structure and ground state.", "In a wide-gap oxide of Ti, V, Nb, Ta, Mo or W, the gap in r²SCAN is typically 0 to 15% below the measured edge of absorption, by our tests."], "caution": "Some of these results are doubtful; see the notes after them.", "values": {"sites": {"Cs1": {"Vzz_1e21_V_per_m2": 6.55, "asymmetry": 0.21, "isotope": "133Cs", "quadrupole_coupling_size_MHz": 0.544, "highest_NQR_line_MHz": 0.116}, "Cs2": {"Vzz_1e21_V_per_m2": 6.3, "asymmetry": 0.94, "isotope": "133Cs", "quadrupole_coupling_size_MHz": 0.523, "highest_NQR_line_MHz": 0.101}, "Th": {"Vzz_1e21_V_per_m2": -25.6, "asymmetry": 0.53, "isotope": "229Th", "quadrupole_coupling_size_MHz": 1926, "highest_NQR_line_MHz": 550}, "Mo1": {"Vzz_1e21_V_per_m2": 1.77, "asymmetry": 0.8, "isotope": "95Mo", "quadrupole_coupling_size_MHz": 0.941, "highest_NQR_line_MHz": 0.257}, "Mo2": {"Vzz_1e21_V_per_m2": -1.97, "asymmetry": 0.51, "isotope": "95Mo", "quadrupole_coupling_size_MHz": 1.05, "highest_NQR_line_MHz": 0.301}, "O1": {"Vzz_1e21_V_per_m2": 2.65, "asymmetry": 0.3, "Vzz_axis": "towards a neighbouring Mo", "isotope": "17O", "quadrupole_coupling_size_MHz": 1.64, "highest_NQR_line_MHz": 0.483}, "O2": {"Vzz_1e21_V_per_m2": 2.83, "asymmetry": 0.73, "Vzz_axis": "towards a neighbouring Mo", "isotope": "17O", "quadrupole_coupling_size_MHz": 1.75, "highest_NQR_line_MHz": 0.484}, "O3": {"Vzz_1e21_V_per_m2": 2.67, "asymmetry": 0.72, "Vzz_axis": "at 14° to its shortest bond (to Mo)", "isotope": "17O", "quadrupole_coupling_size_MHz": 1.65, "highest_NQR_line_MHz": 0.458}, "O4": {"Vzz_1e21_V_per_m2": 3.21, "asymmetry": 0.32, "Vzz_axis": "towards a neighbouring Mo", "isotope": "17O", "quadrupole_coupling_size_MHz": 1.99, "highest_NQR_line_MHz": 0.585}, "O5": {"Vzz_1e21_V_per_m2": 0.73, "asymmetry": 0.41, "Vzz_axis": "towards a neighbouring Mo", "isotope": "17O", "quadrupole_coupling_size_MHz": 0.449, "highest_NQR_line_MHz": 0.131}, "O6": {"Vzz_1e21_V_per_m2": -1.45, "asymmetry": 0.65, "Vzz_axis": "at 89° to its shortest bond (to Mo)", "isotope": "17O", "quadrupole_coupling_size_MHz": 0.896, "highest_NQR_line_MHz": 0.251}, "O7": {"Vzz_1e21_V_per_m2": -1.47, "asymmetry": 0.82, "Vzz_axis": "at 90° to its shortest bond (to Mo)", "isotope": "17O", "quadrupole_coupling_size_MHz": 0.91, "highest_NQR_line_MHz": 0.248}, "O8": {"Vzz_1e21_V_per_m2": 1.53, "asymmetry": 0.61, "Vzz_axis": "at 24° to its shortest bond (to Mo)", "isotope": "17O", "quadrupole_coupling_size_MHz": 0.946, "highest_NQR_line_MHz": 0.267}}}, "structure": {"cell": {"a": 12.74, "b": 6.637, "c": 11.504, "beta": 90.08}, "sites": [["Cs", "4g", 0.2105, 0.2493, 0.0823], ["Cs", "4g", 0.4491, 0.2361, 0.4172], ["Th", "2e", 0, 0.7553, 0.25], ["Mo", "4g", 0.0976, 0.2558, 0.4195], ["Mo", "4g", 0.3221, 0.2795, 0.7495], ["O", "4g", 0.0144, 0.4556, 0.3724], ["O", "4g", 0.0538, 0.1601, 0.5559], ["O", "4g", 0.098, 0.0591, 0.3144], ["O", "4g", 0.18, 0.319, 0.7502], ["O", "4g", 0.2239, 0.345, 0.4363], ["O", "4g", 0.3567, 0.0694, 0.6651], ["O", "4g", 0.3691, 0.2403, 0.8913], ["O", "4g", 0.3804, 0.4955, 0.69]], "relaxed_in": "r²SCAN", "starting_structure": "a measured one from the Crystallography Open Database"}, "ground_state": {"method": "r²SCAN", "program": "dft", "energy_above_hull_meV_per_atom": 0, "magnetic_order": "none"}, "notes_on_the_results": {"notes": ["By Löwdin's projections, O2's p orbital along the axis of Vzz holds 1.53 electrons, and the two across it 1.65 each on average; O3's p orbital along the axis of Vzz holds 1.53 electrons, and the two across it 1.64 each on average; O4's p orbital along the axis of Vzz holds 1.54 electrons, and the two across it 1.67 each on average. These counts move charge from anions to cations, so they compare only between sites with like neighbours, and to about 0.03 electron. In our tests an imbalance of under 0.2 electron followed the gradient poorly.", "Where the asymmetry is near 1, Vzz's sign and axis say little."]}, "run_times": {"this_property": ["r²SCAN single point with electric field gradients (50 atoms, 48 k-points): 48 s on 16 vCPUs (AMD EPYC).", "r²SCAN single point (50 atoms, 48 k-points): 52 s on 16 vCPUs (AMD EPYC).", "Together these used 27 vCPU-minutes."]}}